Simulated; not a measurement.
{"formula": "TlCdTeBr", "space_group": "P3m1", "property": "relaxed structure and formation energy", "method": {"name": "r²SCAN+rVV10", "program": "our DFT code"}, "notes": ["A learned potential took the relaxation's first steps, and DFT finished it. No distortion of lower symmetry was looked for, except any that an order of spins or orbitals brings, so the crystal may be unstable against one.", "The values with spin–orbit coupling rest on a further run, with no atom moved. All the others leave it out. In our tests on six compounds, our DFT code and VASP differed by 0.01 eV per atom on average in the coupling's effect on the formation energy.", "The hull is built from a list of measured and predicted phases of these elements, in the same method. Most of those were relaxed by a learned potential and then loosely by DFT, which in a few left the potential's cell as it was.", "Without spin–orbit coupling, which lowers free atoms of Tl, Pb, Bi and Po, the cohesive energy is too high.", "Our list of phases has no other structure of this formula, so none was compared.", "Without spin–orbit coupling, the gap in r²SCAN+rVV10 of a halide of Tl or Pb is typically about 10% too narrow.", "With spin–orbit coupling a gap in r²SCAN+rVV10 is usually too narrow, so it needn't be nearer the real one than the gap without."], "structure": {"cell": {"a": 4.587, "c": 7.812}, "sites": [["Tl", "1a", 0, 0, 0], ["Cd", "1b", "1/3", "2/3", 0.4278], ["Te", "1c", "2/3", "1/3", 0.3027], ["Br", "1b", "1/3", "2/3", 0.7707]], "relaxed_in": "r²SCAN+rVV10", "before_relaxation": {"source": "a calculated one from the Alexandria database", "space_group": "P3m1", "cell": {"a": 4.664, "c": 7.95}, "sites": [["Tl", "1a", 0, 0, 0], ["Cd", "1b", "1/3", "2/3", 0.4302], ["Te", "1c", "2/3", "1/3", 0.3068], ["Br", "1b", "1/3", "2/3", 0.7737]]}}, "values": {"formation_energy_eV_per_atom": -0.666, "energy_above_hull_meV_per_atom": 70, "cohesive_energy_eV_per_atom": 2.58, "band_gap_eV": 1.93, "gap_is_direct": false, "least_direct_gap_eV": 1.98, "density_g_per_cm3": 6.12, "volume_Å3_per_atom": 35.59, "magnetic_order": "none", "formation_energy_with_spin_orbit_eV_per_atom": -0.623, "band_gap_with_spin_orbit_eV": 1.69, "least_direct_gap_with_spin_orbit_eV": 1.79, "dimensions_of_bonding": 3, "is_polar": true, "nearest_neighbours_Å": {"Cd–Br": 2.68, "Cd–Te": 2.82, "Tl–Br": 3.2}, "neighbours": {"Tl": "3 Br at 3.20 Å and 3 Te at 3.55 Å [TlBr₃Te₃ octahedron, angles 80 to 94°]", "Cd": "1 Br at 2.68 Å and 3 Te at 2.82 Å [CdBrTe₃ tetrahedron]", "Te": "3 Cd at 2.82 Å and 3 Tl at 3.55 Å", "Br": "1 Cd at 2.68 Å and 3 Tl at 3.20 Å"}, "lowest_mixture_of_other_formulas": [{"formula": "TlBr", "space_group": "Pm-3m", "share_of_atoms": 0.5, "formation_energy_eV_per_atom": -0.954, "structure_is_from": "the Materials Project"}, {"formula": "CdTe", "space_group": "F-43m", "share_of_atoms": 0.5, "formation_energy_eV_per_atom": -0.517, "structure_is_from": "the Materials Project"}], "energy_above_that_mixture_meV_per_atom": 70}, "notes_on_the_results": {"notes": ["Through its 3 Te and 3 Br, Tl shares edges with 6 Tl and 3 Cd, and corners with 6 Cd. Through its 3 Te and 1 Br, Cd shares edges with 3 Tl, and corners with 6 Tl and 6 Cd (Cd–Te–Cd 109°).", "The formation energy is relative to hcp Tl, hcp Cd, trigonal Te and solid Br₂.", "No moments survive from a start with parallel spins.", "The band gap is indirect, from a point near k = (0.04, 0.04, 0.5) to A. At their nearest, the two edges' k-points lie 0.10 Å⁻¹ apart. The least direct gap lies at A. Here k is in the reciprocal axes of the conventional cell."], "on_the_method": {"known_error": "On compounds with a large volume per atom in our tests, it missed measured formation enthalpies by 0.06 eV per atom and volumes by 1.7% on average. Its competing phases and elements may have used any of our builds. Put on one zero, their energies agreed within 0.13 meV per atom in nine of ten, but about one magnetic run in fifty ended in another state."}}, "run_times": {"relaxation_and_ground_state": ["The learned potential PET-MAD, first guess at the structure, which DFT may not use (4 atoms): 11 s on 4 vCPUs (AMD EPYC).", "Our DFT code, r²SCAN+rVV10 single point, 2 runs (4 atoms, 75 k-points): 4 s and 9 s (spin-polarised) on 4 vCPUs (Intel Xeon).", "Our DFT code, r²SCAN+rVV10 relaxation, 2 runs (4 atoms): 21 s (75 k-points, 6 steps) and 33 s (320 k-points, 4 steps) on 4 vCPUs (Intel Xeon).", "Our DFT code, r²SCAN+rVV10 single point with band energies, 3 runs (4 atoms, 75 k-points): from 7 s (bands at 11 k-points) to 14 s (bands at 70 k-points) on 4 vCPUs (Intel Xeon), summing to 33 s.", "Our DFT code, r²SCAN+rVV10+SOC single point with band energies (4 atoms, 75 k-points, bands at 9 k-points): 8 s on 4 vCPUs (Intel Xeon).", "Our DFT code, r²SCAN+rVV10+SOC single point with band energies (4 atoms, 75 k-points, with a search for the band edges over many further k-points): 3 s on 16 vCPUs (AMD EPYC).", "Together these used 8.7 vCPU-minutes."]}}